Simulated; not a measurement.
{"formula": "C14H12BrClN2O4", "space_group": "P2_1", "property": "electric field gradients and quadrupole couplings", "method": {"name": "r²SCAN+rVV10", "program": "dft", "known_error": "In our tests on 74 crystals, 83 quadrupole couplings of various elements lay typically 10% from the measured ones, and within 25% four times in five, though small ones can be far off."}, "notes": ["The gradients are for atoms at rest. Vzz is the tensor's principal value of largest size. A coupling is the size of eQVzz/h, for the isotope's tabulated quadrupole moment Q (Stone, IAEA, INDC(NDS)-0833, 2021). A site's number counts its element's sites in the structure's order.", "Our tests had no ²H, and no ¹⁴N in a molecule. Where water or a CH₃, NH₃ or NH₄ group turns, a measured coupling is an average, and can be far smaller.", "The remaining notes are on the crystal's structure and ground state.", "In a crystal of molecules, the gap in r²SCAN+rVV10 was typically 35 to 45% narrower than by G₀W₀ in our tests."], "caution": "Some of these results are doubtful; see the notes after them.", "structure": {"cell": {"a": 11.355, "b": 4.842, "c": 13.227, "beta": 92.01}, "sites": [["C", "2a", 0.0799, -0.0131, 0.4101], ["C", "2a", 0.1244, 0.2672, 0.1296], ["C", "2a", 0.1739, 0.0655, 0.0692], ["C", "2a", 0.1866, 0.1075, 0.5587], ["C", "2a", 0.1932, 0.4095, 0.2011], ["C", "2a", 0.2346, 0.1803, 0.7974], ["C", "2a", 0.27, 0.302, 0.607], ["C", "2a", 0.2894, 0.33, 0.7134], ["C", "2a", 0.2934, 0.0119, 0.0819], ["C", "2a", 0.3132, 0.3525, 0.2131], ["C", "2a", 0.3416, 0.5, 0.5677], ["C", "2a", 0.3636, 0.151, 0.1531], ["C", "2a", 0.3673, 0.6119, 0.4658], ["C", "2a", 0.3896, 0.514, 0.2872], ["H", "2a", -0.0079, 0.0007, 0.4401], ["H", "2a", 0.0314, 0.3147, 0.1203], ["H", "2a", 0.0781, 0.0555, 0.3319], ["H", "2a", 0.1137, 0.7765, 0.4174], ["H", "2a", 0.1206, 0.9542, 0.0133], ["H", "2a", 0.1536, 0.5686, 0.2467], ["H", "2a", 0.2244, 0.9614, 0.7815], ["H", "2a", 0.2844, 0.2146, 0.868], ["H", "2a", 0.3652, 0.2246, 0.4068], ["H", "2a", 0.3694, 0.7339, 0.282], ["H", "2a", 0.457, 0.1079, 0.1614], ["H", "2a", 0.4825, 0.4876, 0.2702], ["O", "2a", 0.1468, 0.9096, 0.6023], ["O", "2a", 0.1577, 0.1766, 0.4634], ["O", "2a", 0.3839, 0.8632, 0.4572], ["O", "2a", 0.3981, 0.6346, 0.6433], ["N", "2a", 0.3652, 0.5268, 0.7354], ["N", "2a", 0.3701, 0.4299, 0.3907], ["Br", "2a", 0.3654, 0.7486, 0.9972], ["Cl", "2a", 0.0886, 0.3163, 0.8153]], "relaxed_in": "r²SCAN+rVV10", "starting_structure": "a measured one from the Crystallography Open Database"}, "values": {"sites": {"C1": {"Vzz_1e21_V_per_m2": 5.15, "asymmetry": 0.06}, "C2": {"Vzz_1e21_V_per_m2": 3.04, "asymmetry": 0.1}, "C3": {"Vzz_1e21_V_per_m2": 2.53, "asymmetry": 0.21}, "C4": {"Vzz_1e21_V_per_m2": 2.94, "asymmetry": 0.96}, "C5": {"Vzz_1e21_V_per_m2": 2.76, "asymmetry": 0.15}, "C6": {"Vzz_1e21_V_per_m2": 4.59, "asymmetry": 0.45}, "C7": {"Vzz_1e21_V_per_m2": 0.79, "asymmetry": 0.16}, "C8": {"Vzz_1e21_V_per_m2": 2.36, "asymmetry": 0.34}, "C9": {"Vzz_1e21_V_per_m2": -3.5, "asymmetry": 0.62}, "C10": {"Vzz_1e21_V_per_m2": 2.57, "asymmetry": 0.45}, "C11": {"Vzz_1e21_V_per_m2": -3.16, "asymmetry": 0.23}, "C12": {"Vzz_1e21_V_per_m2": 2.58, "asymmetry": 0.2}, "C13": {"Vzz_1e21_V_per_m2": 2.66, "asymmetry": 0.12}, "C14": {"Vzz_1e21_V_per_m2": 3.11, "asymmetry": 0.44}, "H1": {"Vzz_1e21_V_per_m2": 2.75, "asymmetry": 0.11, "isotope": "2H", "quadrupole_coupling_size_MHz": 0.19, "highest_NQR_line_MHz": 0.148}, "H2": {"Vzz_1e21_V_per_m2": 2.89, "asymmetry": 0.05, "isotope": "2H", "quadrupole_coupling_size_MHz": 0.2, "highest_NQR_line_MHz": 0.152}, "H3": {"Vzz_1e21_V_per_m2": 2.79, "asymmetry": 0.09, "isotope": "2H", "quadrupole_coupling_size_MHz": 0.193, "highest_NQR_line_MHz": 0.149}, "H4": {"Vzz_1e21_V_per_m2": 2.72, "asymmetry": 0.09, "isotope": "2H", "quadrupole_coupling_size_MHz": 0.188, "highest_NQR_line_MHz": 0.146}, "H5": {"Vzz_1e21_V_per_m2": 2.91, "asymmetry": 0.07, "isotope": "2H", "quadrupole_coupling_size_MHz": 0.201, "highest_NQR_line_MHz": 0.154}, "H6": {"Vzz_1e21_V_per_m2": 2.88, "asymmetry": 0.07, "isotope": "2H", "quadrupole_coupling_size_MHz": 0.199, "highest_NQR_line_MHz": 0.152}, "H7": {"Vzz_1e21_V_per_m2": 2.73, "asymmetry": 0.06, "isotope": "2H", "quadrupole_coupling_size_MHz": 0.188, "highest_NQR_line_MHz": 0.144}, "H8": {"Vzz_1e21_V_per_m2": 2.73, "asymmetry": 0.05, "isotope": "2H", "quadrupole_coupling_size_MHz": 0.189, "highest_NQR_line_MHz": 0.144}, "H9": {"Vzz_1e21_V_per_m2": 3.13, "asymmetry": 0.21, "isotope": "2H", "quadrupole_coupling_size_MHz": 0.217, "highest_NQR_line_MHz": 0.174}, "H10": {"Vzz_1e21_V_per_m2": 2.68, "asymmetry": 0.05, "isotope": "2H", "quadrupole_coupling_size_MHz": 0.185, "highest_NQR_line_MHz": 0.141}, "H11": {"Vzz_1e21_V_per_m2": 2.77, "asymmetry": 0.08, "isotope": "2H", "quadrupole_coupling_size_MHz": 0.192, "highest_NQR_line_MHz": 0.147}, "H12": {"Vzz_1e21_V_per_m2": 2.68, "asymmetry": 0.05, "isotope": "2H", "quadrupole_coupling_size_MHz": 0.185, "highest_NQR_line_MHz": 0.141}, "O1": {"Vzz_1e21_V_per_m2": -14.9, "asymmetry": 0.01, "isotope": "17O", "quadrupole_coupling_size_MHz": 9.23, "highest_NQR_line_MHz": 2.77}, "O2": {"Vzz_1e21_V_per_m2": 15.6, "asymmetry": 0.4, "isotope": "17O", "quadrupole_coupling_size_MHz": 9.64, "highest_NQR_line_MHz": 2.81}, "O3": {"Vzz_1e21_V_per_m2": -14.4, "asymmetry": 0.44, "isotope": "17O", "quadrupole_coupling_size_MHz": 8.92, "highest_NQR_line_MHz": 2.58}, "O4": {"Vzz_1e21_V_per_m2": 16.7, "asymmetry": 0.17, "isotope": "17O", "quadrupole_coupling_size_MHz": 10.3, "highest_NQR_line_MHz": 3.07}, "N1": {"Vzz_1e21_V_per_m2": 11.5, "asymmetry": 0.83, "isotope": "14N", "quadrupole_coupling_size_MHz": 5.7, "highest_NQR_line_MHz": 5.45}, "N2": {"Vzz_1e21_V_per_m2": -6.92, "asymmetry": 0.37, "isotope": "14N", "quadrupole_coupling_size_MHz": 3.42, "highest_NQR_line_MHz": 2.89}, "Br": {"Vzz_1e21_V_per_m2": 74.3, "asymmetry": 0.06, "isotope": "79Br", "quadrupole_coupling_size_MHz": 555, "highest_NQR_line_MHz": 277}, "Cl": {"Vzz_1e21_V_per_m2": 36.6, "asymmetry": 0.02, "Vzz_axis": "towards a neighbouring C", "isotope": "35Cl", "quadrupole_coupling_size_MHz": 72.3, "highest_NQR_line_MHz": 36.2}}}, "ground_state": {"method": "r²SCAN+rVV10", "program": "dft", "energy_above_hull_meV_per_atom": 329, "magnetic_order": "none"}, "notes_on_the_results": {"notes": ["Among the atoms of Cl, Vzz lies along 2 different directions.", "By Löwdin's projections, Cl's p orbital along the axis of Vzz holds 1.27 electrons, and the two across it 1.96 each on average. These counts move charge from anions to cations, so they compare only between sites with like neighbours, and to about 0.03 electron. In our tests such counts followed large changes of a gradient, but not always those of about 10%.", "Where the asymmetry is near 1, Vzz's sign and axis say little."]}, "run_times": {"this_property": ["r²SCAN+rVV10 single point with electric field gradients (68 atoms, 60 k-points): 1.8 min on 16 vCPUs (Intel Xeon).", "r²SCAN+rVV10 single point (68 atoms, 60 k-points): 2.2 min on 16 vCPUs (Intel Xeon).", "Together these used 65 vCPU-minutes."]}}